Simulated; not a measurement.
{"material": "amorphous La₀.₉Ti₀.₁O₁.₅₅ on SiGe", "family": "amorphous insulators on silicon, germanium and other cubic channels", "design": {"channel": "SiGe", "host": "La", "guest": "Ti", "share": 0.1, "nitrogen": 0}, "what": "one periodic stack of amorphous La₀.₉Ti₀.₁O₁.₅₅ and SiGe(001), with two interfaces", "formula": "La38Ti4Ge44O81Si44", "method": "A stack is periodic, with two abrupt interfaces on SiGe(001), and has no native oxide, interlayer, hydrogen or fixed charge. The insulator has just enough extra anions to take the electrons of the faces' cut bonds. The channel is an unstrained, ordered cell of eight atoms, and not a random alloy. The insulator was melted and quenched between the faces by the learned potential PET-MAD, with every mass set to 25 u, under restraints that keep the channel whole, its back bonds free of anions, the anions apart and the film unpolarised. Then r²SCAN relaxed it for up to about eight steps at one k-point, with the channel's inner planes held, and lined up the two sides by the potentials at their atoms. The insulator's edges are medians over 6 cells of the glass alone, which PET-MAD quenched and r²SCAN relaxed. They are from PBE0 with 1/ε∞ of exact exchange, in one snapshot of PET-MAD's zero-point and 300 K vibrations. The channel's edges are HSE06's at r²SCAN's lattice, with the valence edge raised as spin–orbit coupling raises r²SCAN's. The code is our DFT code, but for the channel's lattice and spin–orbit shift and the glass's ε∞, which are VASP's.", "check_against_measurements": {"summary": "This method failed its check, against internal photoemission from one group on 12 channels and photoemission from seven groups on silicon. Between channels, a change in the insulator's conduction edge over the channel's valence edge was 0.68 eV off (root mean square), where 0.5 was allowed and predicting no change gives 0.70. A change of insulator was 0.69 eV off for electrons, against 0.64, and 0.87 for holes, against 0.92. Without silica, both were about twice as far off as predicting no change. Against internal photoemission, the conduction edges of insulators other than silica lay 0.5 eV too low on silicon, on average, and 0.5 eV too high on germanium. Barriers for holes were 0.7 eV too high on average, and Al₂O₃'s and HfO₂'s on silicon 0.9 to 2.3 eV too high. Nine of the alloy channels weren't compared, SiGe among them. The channel's gap, which the barrier for electrons subtracts, is unchecked, as are the density, the permittivity and the bonds.", "properties": {}}, "caveats": ["The potential feels no long-range field, and it sets where the ions near the interface end up, and so the interface's dipole. Melting eight pairs again in r²SCAN moved their mean barriers by up to 0.7 eV, and the standard errors leave that out.", "A stack has a gap if r²SCAN gives it over 0.3 eV at its one k-point. The others are averaged in, and the mean is unsound if they are the majority.", "By our own rule, a cell is partly crystallised if its cations' strongest Bragg peak is over half a perfect crystal's. Glassy ones have 0.15 to 0.4 of it, and some lie between.", "The hybrid's gaps of these glasses can miss those of real films by about 2 eV either way. Silica's is 9.9 eV against a measured 8.9 (Afanas'ev and Stesmans, 2000)."], "this_stack": {"electron_barrier_ev": 1.849, "hole_barrier_ev": 2.385, "r2scan_gap_at_one_k_point_ev": 1.078}, "mean_of_all_stacks": {"electron_barrier_ev": 2.375, "hole_barrier_ev": 1.857, "percent_with_a_gap": 90.0}, "partly_crystallised": false, "strongest_bragg_peak_of_the_cations": 0.388, "mean_atom_of_the_channel_faces": {"bonds_to_insulator_anions": 2.0, "bonds_to_insulator_cations": 0.0, "bonds_along_the_face": 0.0, "share_with_under_four_bonds": 0.0}, "largest_force_left_ev_angstrom": 0.085, "quench_ps": 13.8, "structure_from_learned_potential": {"lattice_angstrom": [[11.106, 0.0, 0.0], [0.0, 11.106, 0.0], [0.0, 0.0, 32.24]], "sites_fractional": [["Si", 0.9772, 0.9729, 0.4342], ["Ge", 0.2571, 0.2633, 0.4317], ["Si", 0.9929, 0.4827, 0.4298], ["Ge", 0.2722, 0.7801, 0.436], ["Si", 0.4974, 0.984, 0.44], ["Ge", 0.7674, 0.2867, 0.4301], ["Si", 0.4781, 0.4749, 0.4353], ["Ge", 0.7695, 0.768, 0.4273], ["Si", 0.1202, 0.3722, 0.3864], ["Ge", 0.386, 0.1189, 0.3933], ["Si", 0.1218, 0.8791, 0.3904], ["Ge", 0.3805, 0.6273, 0.3927], ["Si", 0.6172, 0.3829, 0.3875], ["Ge", 0.8795, 0.1236, 0.3916], ["Si", 0.6197, 0.8812, 0.3893], ["Ge", 0.8896, 0.6258, 0.387], ["Si", 0.0012, 0.2453, 0.345], ["Ge", 0.2492, 0.0047, 0.3471], ["Si", 0.0095, 0.7524, 0.3447], ["Ge", 0.2486, 0.5047, 0.3464], ["Si", 0.5024, 0.2474, 0.3462], ["Ge", 0.746, 0.0048, 0.3461], ["Si", 0.5039, 0.7491, 0.3464], ["Ge", 0.7482, 0.5063, 0.3451], ["Si", 0.1223, 0.125, 0.3014], ["Ge", 0.3778, 0.375, 0.3014], ["Si", 0.1223, 0.625, 0.3014], ["Ge", 0.3778, 0.875, 0.3014], ["Si", 0.6223, 0.125, 0.3014], ["Ge", 0.8778, 0.375, 0.3014], ["Si", 0.6223, 0.625, 0.3014], ["Ge", 0.8778, 0.875, 0.3014], ["Si", 0.0027, 0.0, 0.2584], ["Ge", 0.2472, 0.25, 0.2584], ["Si", 0.0027, 0.5, 0.2584], ["Ge", 0.2472, 0.75, 0.2584], ["Si", 0.5027, 0.0, 0.2584], ["Ge", 0.7472, 0.25, 0.2584], ["Si", 0.5027, 0.5, 0.2584], ["Ge", 0.7472, 0.75, 0.2584], ["Si", 0.1223, 0.375, 0.2153], ["Ge", 0.3778, 0.125, 0.2153], ["Si", 0.1223, 0.875, 0.2153], ["Ge", 0.3778, 0.625, 0.2153], ["Si", 0.6223, 0.375, 0.2153], ["Ge", 0.8778, 0.125, 0.2153], ["Si", 0.6223, 0.875, 0.2153], ["Ge", 0.8778, 0.625, 0.2153], ["Si", 0.0027, 0.25, 0.1722], ["Ge", 0.2472, 0.0, 0.1722], ["Si", 0.0027, 0.75, 0.1722], ["Ge", 0.2472, 0.5, 0.1722], ["Si", 0.5027, 0.25, 0.1722], ["Ge", 0.7472, 0.0, 0.1722], ["Si", 0.5027, 0.75, 0.1722], ["Ge", 0.7472, 0.5, 0.1722], ["Si", 0.1223, 0.125, 0.1292], ["Ge", 0.3778, 0.375, 0.1292], ["Si", 0.1223, 0.625, 0.1292], ["Ge", 0.3778, 0.875, 0.1292], ["Si", 0.6223, 0.125, 0.1292], ["Ge", 0.8778, 0.375, 0.1292], ["Si", 0.6223, 0.625, 0.1292], ["Ge", 0.8778, 0.875, 0.1292], ["Si", 0.0057, 0.9993, 0.0857], ["Ge", 0.2513, 0.2473, 0.0843], ["Si", 0.0048, 0.5014, 0.0857], ["Ge", 0.2505, 0.7463, 0.0868], ["Si", 0.5043, 0.0011, 0.0871], ["Ge", 0.7477, 0.2508, 0.0849], ["Si", 0.5072, 0.497, 0.084], ["Ge", 0.7493, 0.748, 0.085], ["Si", 0.1282, 0.379, 0.0425], ["Ge", 0.3924, 0.1275, 0.0417], ["Si", 0.1274, 0.8721, 0.0441], ["Ge", 0.3897, 0.6323, 0.043], ["Si", 0.6238, 0.3717, 0.0381], ["Ge", 0.8883, 0.1303, 0.0431], ["Si", 0.6233, 0.8786, 0.0442], ["Ge", 0.8851, 0.6288, 0.0414], ["Si", 0.9923, 0.2723, 1.0], ["Ge", 0.2784, 0.9761, 0.0038], ["Si", 0.028, 0.7378, 0.9989], ["Ge", 0.2449, 0.5239, 0.0009], ["Si", 0.5279, 0.226, 0.9932], ["Ge", 0.7416, 0.0171, 0.0033], ["Si", 0.4946, 0.7722, 0.9993], ["Ge", 0.7746, 0.4853, 0.9977], ["O", 0.1389, 0.412, 0.5674], ["La", 0.6631, 0.5782, 0.6179], ["O", 0.9893, 0.7851, 0.9535], ["O", 0.89, 0.1973, 0.5593], ["O", 0.6998, 0.0569, 0.8272], ["O", 0.6025, 0.4142, 0.6883], ["O", 0.0653, 0.535, 0.4683], ["O", 0.9085, 0.9128, 0.6705], ["O", 0.21, 0.2417, 0.4844], ["O", 0.7125, 0.9892, 0.5605], ["O", 0.0329, 0.9522, 0.5744], ["O", 0.1239, 0.403, 0.7817], ["O", 0.849, 0.8633, 0.7712], ["La", 0.6736, 0.8408, 0.8219], ["O", 0.876, 0.3379, 0.7347], ["La", 0.5189, 0.6337, 0.7146], ["O", 0.0366, 0.1171, 0.761], ["La", 0.8729, 0.0407, 0.6143], ["La", 0.5274, 0.1157, 0.7893], ["O", 0.3398, 0.7293, 0.7375], ["O", 0.9653, 0.6036, 0.8702], ["Ti", 0.0341, 0.4808, 0.8244], ["O", 0.4548, 0.5787, 0.6468], ["O", 0.5635, 0.0465, 0.4784], ["La", 0.244, 0.2829, 0.9227], ["La", 0.7287, 0.2343, 0.6905], ["La", 0.2691, 0.5244, 0.6251], ["O", 0.2828, 0.4997, 0.9481], ["O", 0.1955, 0.121, 0.8818], ["O", 0.0465, 0.2286, 0.9558], ["O", 0.4056, 0.8412, 0.5718], ["La", 0.7112, 0.065, 0.8983], ["La", 0.7371, 0.5074, 0.5077], ["O", 0.4701, 0.2336, 0.5677], ["O", 0.1357, 0.4665, 0.6841], ["La", 0.449, 0.7128, 0.518], ["O", 0.1993, 0.9278, 0.676], ["O", 0.6813, 0.612, 0.7687], ["La", 0.9832, 0.7774, 0.8236], ["O", 0.4094, 0.0387, 0.6342], ["La", 0.7717, 0.7451, 0.9241], ["O", 0.906, 0.1495, 0.8797], ["La", 0.7179, 0.9005, 0.7106], ["O", 0.6331, 0.1267, 0.9796], ["La", 0.1613, 0.5985, 0.7386], ["O", 0.8633, 0.5272, 0.6438], ["O", 0.8768, 0.404, 0.4473], ["La", 0.9001, 0.3554, 0.9037], ["La", 0.4782, 0.5905, 0.9026], ["O", 0.6306, 0.6657, 0.5519], ["La", 0.3332, 0.3635, 0.5268], ["O", 0.8878, 0.3849, 0.8304], ["La", 0.1157, 0.6133, 0.5315], ["O", 0.4986, 0.1308, 0.8798], ["O", 0.3733, 0.9555, 0.8284], ["La", 0.3879, 0.948, 0.9008], ["O", 0.4018, 0.8767, 0.4547], ["O", 0.23, 0.0274, 0.9551], ["O", 0.5916, 0.8909, 0.8913], ["O", 0.7291, 0.1181, 0.746], ["La", 0.1426, 0.6479, 0.9044], ["O", 0.7684, 0.5334, 0.9461], ["O", 0.7175, 0.7083, 0.475], ["O", 0.0396, 0.0321, 0.4735], ["La", 0.0603, 0.2875, 0.7127], ["La", 0.3818, 0.9354, 0.7092], ["O", 0.1819, 0.6023, 0.8255], ["La", 0.3286, 0.7536, 0.8133], ["O", 0.7719, 0.7888, 0.6063], ["O", 0.3705, 0.3786, 0.4495], ["O", 0.9701, 0.5899, 0.7841], ["O", 0.151, 0.696, 0.6051], ["O", 0.4601, 0.5792, 0.8263], ["La", 0.8609, 0.1739, 0.7984], ["O", 0.5642, 0.706, 0.9621], ["O", 0.7048, 0.2922, 0.481], ["La", 0.5737, 0.9025, 0.61], ["O", 0.692, 0.0477, 0.6537], ["La", 0.6596, 0.1699, 0.5334], ["O", 0.1282, 0.634, 0.9867], ["O", 0.3582, 0.3088, 0.6478], ["O", 0.8756, 0.8767, 0.452], ["O", 0.5528, 0.9109, 0.7621], ["La", 0.2253, 0.9063, 0.6037], ["La", 0.0726, 0.1356, 0.5313], ["Ti", 0.53, 0.2863, 0.8792], ["O", 0.3301, 0.2004, 0.7905], ["O", 0.3431, 0.7334, 0.8908], ["O", 0.7145, 0.6862, 0.6872], ["O", 0.0115, 0.7011, 0.706], ["La", 0.9522, 0.7212, 0.6354], ["O", 0.8038, 0.96, 0.9568], ["La", 0.0347, 0.0023, 0.9165], ["O", 0.6691, 0.6495, 0.8697], ["La", 0.037, 0.9177, 0.725], ["O", 0.527, 0.5166, 0.4806], ["O", 0.909, 0.6226, 0.5473], ["Ti", 0.3726, 0.1792, 0.61], ["La", 0.3371, 0.4078, 0.8083], ["O", 0.842, 0.8681, 0.8703], ["O", 0.5538, 0.3181, 0.8225], ["O", 0.9288, 0.2285, 0.6529], ["La", 0.9307, 0.3796, 0.5972], ["O", 0.3916, 0.8676, 0.9818], ["O", 0.119, 0.8565, 0.8758], ["La", 0.196, 0.0669, 0.8144], ["O", 0.3844, 0.4476, 0.7338], ["O", 0.2373, 0.1397, 0.5828], ["La", 0.6863, 0.4974, 0.8232], ["O", 0.4973, 0.2029, 0.7165], ["Ti", 0.4544, 0.3456, 0.6963], ["La", 0.8437, 0.5634, 0.7227], ["O", 0.3951, 0.3861, 0.8813], ["O", 0.1045, 0.406, 0.8771], ["O", 0.1515, 0.8604, 0.7832], ["O", 0.8846, 0.3647, 0.9856], ["O", 0.2414, 0.7324, 0.4873], ["O", 0.5203, 0.8363, 0.6769], ["O", 0.6827, 0.3126, 0.8961], ["La", 0.8041, 0.8061, 0.535], ["O", 0.4563, 0.2714, 0.9531], ["O", 0.7298, 0.4153, 0.5718], ["O", 0.3365, 0.5546, 0.5499]]}, "structure_after_r2scan": {"lattice_angstrom": [[11.106, 0.0, 0.0], [0.0, 11.106, 0.0], [0.0, 0.0, 32.24]], "sites_fractional": [["Si", 0.9728, 0.97, 0.4319], ["Ge", 0.2514, 0.2633, 0.4291], ["Si", 0.9881, 0.4788, 0.4283], ["Ge", 0.2654, 0.7793, 0.4328], ["Si", 0.4913, 0.9816, 0.4372], ["Ge", 0.7604, 0.2863, 0.4283], ["Si", 0.4692, 0.4739, 0.4333], ["Ge", 0.7621, 0.7667, 0.4254], ["Si", 0.1162, 0.3708, 0.3846], ["Ge", 0.3805, 0.1193, 0.3923], ["Si", 0.1178, 0.8776, 0.3883], ["Ge", 0.375, 0.6269, 0.3911], ["Si", 0.6118, 0.3811, 0.3865], ["Ge", 0.8751, 0.1247, 0.3915], ["Si", 0.6163, 0.8795, 0.3877], ["Ge", 0.8852, 0.6255, 0.3869], ["Si", 0.9981, 0.2434, 0.3441], ["Ge", 0.2472, 0.0029, 0.3459], ["Si", 0.0059, 0.7498, 0.3438], ["Ge", 0.2464, 0.5024, 0.3453], ["Si", 0.4991, 0.2457, 0.3453], ["Ge", 0.7451, 0.0031, 0.3454], ["Si", 0.5013, 0.7475, 0.3453], ["Ge", 0.7461, 0.5038, 0.3447], ["Si", 0.1223, 0.125, 0.3014], ["Ge", 0.3778, 0.375, 0.3014], ["Si", 0.1223, 0.625, 0.3014], ["Ge", 0.3778, 0.875, 0.3014], ["Si", 0.6223, 0.125, 0.3014], ["Ge", 0.8778, 0.375, 0.3014], ["Si", 0.6223, 0.625, 0.3014], ["Ge", 0.8778, 0.875, 0.3014], ["Si", 0.0027, 0.0, 0.2584], ["Ge", 0.2472, 0.25, 0.2584], ["Si", 0.0027, 0.5, 0.2584], ["Ge", 0.2472, 0.75, 0.2584], ["Si", 0.5027, 0.0, 0.2584], ["Ge", 0.7472, 0.25, 0.2584], ["Si", 0.5027, 0.5, 0.2584], ["Ge", 0.7472, 0.75, 0.2584], ["Si", 0.1223, 0.375, 0.2153], ["Ge", 0.3778, 0.125, 0.2153], ["Si", 0.1223, 0.875, 0.2153], ["Ge", 0.3778, 0.625, 0.2153], ["Si", 0.6223, 0.375, 0.2153], ["Ge", 0.8778, 0.125, 0.2153], ["Si", 0.6223, 0.875, 0.2153], ["Ge", 0.8778, 0.625, 0.2153], ["Si", 0.0027, 0.25, 0.1722], ["Ge", 0.2472, 0.0, 0.1722], ["Si", 0.0027, 0.75, 0.1722], ["Ge", 0.2472, 0.5, 0.1722], ["Si", 0.5027, 0.25, 0.1722], ["Ge", 0.7472, 0.0, 0.1722], ["Si", 0.5027, 0.75, 0.1722], ["Ge", 0.7472, 0.5, 0.1722], ["Si", 0.1223, 0.125, 0.1292], ["Ge", 0.3778, 0.375, 0.1292], ["Si", 0.1223, 0.625, 0.1292], ["Ge", 0.3778, 0.875, 0.1292], ["Si", 0.6223, 0.125, 0.1292], ["Ge", 0.8778, 0.375, 0.1292], ["Si", 0.6223, 0.625, 0.1292], ["Ge", 0.8778, 0.875, 0.1292], ["Si", 0.0046, 0.9991, 0.0861], ["Ge", 0.251, 0.2472, 0.0849], ["Si", 0.0029, 0.502, 0.0857], ["Ge", 0.251, 0.7451, 0.0869], ["Si", 0.5036, 0.0006, 0.0872], ["Ge", 0.7477, 0.2496, 0.0848], ["Si", 0.5054, 0.4972, 0.084], ["Ge", 0.748, 0.7486, 0.0853], ["Si", 0.1267, 0.3771, 0.0429], ["Ge", 0.3886, 0.1252, 0.0419], ["Si", 0.1255, 0.8705, 0.0448], ["Ge", 0.3881, 0.6314, 0.0417], ["Si", 0.6201, 0.3682, 0.0384], ["Ge", 0.8857, 0.1262, 0.0425], ["Si", 0.6205, 0.8762, 0.0439], ["Ge", 0.8797, 0.6276, 0.041], ["Si", 0.9902, 0.271, 0.0009], ["Ge", 0.2752, 0.9738, 0.0041], ["Si", 0.0247, 0.7368, 0.0002], ["Ge", 0.2393, 0.5229, 0.0009], ["Si", 0.5234, 0.2225, 0.9933], ["Ge", 0.7372, 0.0134, 0.0024], ["Si", 0.4922, 0.7729, 0.9977], ["Ge", 0.7696, 0.4792, 0.9984], ["O", 0.116, 0.4169, 0.5639], ["La", 0.641, 0.5778, 0.6172], ["O", 0.9861, 0.7851, 0.9548], ["O", 0.8736, 0.198, 0.5581], ["O", 0.6778, 0.0524, 0.8259], ["O", 0.5728, 0.4146, 0.685], ["O", 0.0628, 0.5215, 0.4676], ["O", 0.8839, 0.9137, 0.67], ["O", 0.1969, 0.2364, 0.4801], ["O", 0.6912, 0.995, 0.5599], ["O", 0.0117, 0.9562, 0.5722], ["O", 0.1032, 0.4122, 0.7789], ["O", 0.8297, 0.8666, 0.7695], ["La", 0.6466, 0.8289, 0.8202], ["O", 0.8417, 0.3452, 0.7349], ["La", 0.4953, 0.6406, 0.715], ["O", 0.0113, 0.1239, 0.7589], ["La", 0.8509, 0.0441, 0.6142], ["La", 0.4986, 0.1108, 0.7916], ["O", 0.3097, 0.7348, 0.7346], ["O", 0.9338, 0.6202, 0.8798], ["Ti", 0.0197, 0.4787, 0.8227], ["O", 0.4341, 0.5889, 0.6448], ["O", 0.5566, 0.0438, 0.4757], ["La", 0.2428, 0.286, 0.9227], ["La", 0.699, 0.2392, 0.6903], ["La", 0.2519, 0.5306, 0.6227], ["O", 0.2707, 0.4969, 0.9479], ["O", 0.1846, 0.1269, 0.8836], ["O", 0.0431, 0.2297, 0.956], ["O", 0.384, 0.8406, 0.5702], ["La", 0.692, 0.0505, 0.8966], ["La", 0.7239, 0.5111, 0.5065], ["O", 0.4496, 0.2355, 0.5657], ["O", 0.1142, 0.4676, 0.6802], ["La", 0.4321, 0.7106, 0.5169], ["O", 0.1758, 0.9278, 0.6735], ["O", 0.6549, 0.6099, 0.7672], ["La", 0.9612, 0.7784, 0.8239], ["O", 0.3844, 0.0412, 0.6312], ["La", 0.7792, 0.7244, 0.9215], ["O", 0.8918, 0.1384, 0.8809], ["La", 0.6931, 0.9086, 0.7106], ["O", 0.6281, 0.1234, 0.9794], ["La", 0.1477, 0.5965, 0.7348], ["O", 0.8423, 0.5294, 0.6422], ["O", 0.8691, 0.4028, 0.4443], ["La", 0.8914, 0.3431, 0.9046], ["La", 0.4645, 0.6066, 0.8977], ["O", 0.6138, 0.6686, 0.55], ["La", 0.3014, 0.3606, 0.5264], ["O", 0.8824, 0.3705, 0.8321], ["La", 0.0983, 0.6191, 0.5293], ["O", 0.481, 0.1357, 0.8773], ["O", 0.3445, 0.9681, 0.8252], ["La", 0.3608, 0.9536, 0.8987], ["O", 0.3941, 0.875, 0.4512], ["O", 0.2209, 0.0256, 0.9564], ["O", 0.5556, 0.8844, 0.8845], ["O", 0.702, 0.1151, 0.7442], ["La", 0.1246, 0.6435, 0.9048], ["O", 0.7595, 0.5184, 0.9461], ["O", 0.7068, 0.7111, 0.4729], ["O", 0.0369, 0.0202, 0.4722], ["La", 0.0263, 0.2932, 0.7114], ["La", 0.3562, 0.942, 0.7076], ["O", 0.1396, 0.6171, 0.8227], ["La", 0.2976, 0.7666, 0.8116], ["O", 0.7545, 0.7924, 0.6046], ["O", 0.3625, 0.3778, 0.4475], ["O", 0.9127, 0.5794, 0.792], ["O", 0.1282, 0.699, 0.6027], ["O", 0.427, 0.598, 0.8233], ["La", 0.8325, 0.1671, 0.7974], ["O", 0.5598, 0.7077, 0.96], ["O", 0.6973, 0.2901, 0.4787], ["La", 0.5516, 0.9042, 0.6092], ["O", 0.669, 0.0534, 0.6524], ["La", 0.6429, 0.1757, 0.5327], ["O", 0.1228, 0.6324, 0.9875], ["O", 0.3363, 0.3146, 0.6451], ["O", 0.8682, 0.8759, 0.4481], ["O", 0.526, 0.904, 0.7621], ["La", 0.2058, 0.9084, 0.6022], ["La", 0.0522, 0.1319, 0.5294], ["Ti", 0.5247, 0.2891, 0.8768], ["O", 0.307, 0.2102, 0.7933], ["O", 0.3148, 0.74, 0.8892], ["O", 0.6881, 0.6872, 0.6848], ["O", 0.9899, 0.7006, 0.7075], ["La", 0.9317, 0.7237, 0.6355], ["O", 0.795, 0.9548, 0.9556], ["La", 0.0209, 0.0031, 0.9195], ["O", 0.6569, 0.6396, 0.8668], ["La", 0.0141, 0.9213, 0.7244], ["O", 0.5189, 0.5215, 0.4775], ["O", 0.891, 0.6269, 0.5425], ["Ti", 0.3511, 0.184, 0.6079], ["La", 0.329, 0.4132, 0.8073], ["O", 0.8146, 0.864, 0.8688], ["O", 0.5473, 0.3215, 0.82], ["O", 0.9012, 0.2329, 0.6525], ["La", 0.9127, 0.3812, 0.5965], ["O", 0.3887, 0.869, 0.9811], ["O", 0.0987, 0.8708, 0.8736], ["La", 0.1661, 0.0779, 0.8158], ["O", 0.3568, 0.4562, 0.7317], ["O", 0.2159, 0.1512, 0.5793], ["La", 0.6999, 0.4926, 0.8208], ["O", 0.465, 0.2065, 0.7163], ["Ti", 0.4255, 0.3486, 0.695], ["La", 0.8185, 0.5701, 0.7221], ["O", 0.3935, 0.395, 0.8804], ["O", 0.0927, 0.4205, 0.8756], ["O", 0.124, 0.8746, 0.783], ["O", 0.8808, 0.3608, 0.9871], ["O", 0.2276, 0.7328, 0.4833], ["O", 0.4969, 0.8449, 0.6763], ["O", 0.6786, 0.3016, 0.8938], ["La", 0.7853, 0.8115, 0.5342], ["O", 0.4496, 0.2662, 0.9534], ["O", 0.7129, 0.4156, 0.5696], ["O", 0.317, 0.5554, 0.5471]]}, "definitions": "The barrier for holes is the channel's valence edge less the insulator's, and that for electrons is the insulator's conduction edge less the channel's. By our own rule, the glass's valence edge passes over one filled level for every 20 anions, which in oxides usually puts it 0.2 to 0.7 eV under the highest, and with nitrogen can put it further. Its conduction edge passes over up to as many empty levels that are spread over fewer than ten atoms.", "run_times": ["r²SCAN and HSE06 on the channel's crystal in our DFT code (8 atoms): 40 s on 16 vCPUs (AMD EPYC).", "melt, quench and vibrations of the glass with PET-MAD, 6 runs (92 atoms): 1,781 to 1,910 s each on 4 vCPUs (AMD EPYC).", "r²SCAN relaxation of the glass in our DFT code, 6 runs (92 atoms): 167 to 620 s each on 16 vCPUs (AMD EPYC).", "levels of the glass in our DFT code, once with HSE06 and twice with dielectric-dependent PBE0, 6 runs (92 atoms): 241 to 458 s each on 16 vCPUs (AMD EPYC, Intel Xeon).", "melt and quench of the insulator on the channel with PET-MAD, 10 runs (211 atoms): 438 to 1,113 s each on 16 vCPUs (AMD EPYC, Intel Xeon).", "r²SCAN relaxation of the stack in our DFT code, 10 runs (211 atoms): 295 to 968 s each on 16 vCPUs (Intel Xeon)."]}